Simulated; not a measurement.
{"formula": "NiTiO3", "space_group": "R3c", "property": "relaxed structure and formation energy", "method": {"name": "r²SCAN+U (U = 2.4 eV on Ni and 1.4 eV on Ti)", "program": "dft", "known_error": "On oxides and halides with a U in our tests, it missed measured formation enthalpies by 0.03 eV per atom and volumes by 1% on average. Its competing phases and elements may have used any of our builds. Put on one zero, their energies agreed within 0.13 meV per atom in nine of ten, but about one magnetic run in fifty ended in another state."}, "notes": ["A learned potential took the relaxation's first steps, and DFT finished it. No distortion of lower symmetry was looked for, except any that an order of spins or orbitals brings, so the crystal may be unstable against one.", "The hull is built from a list of measured and predicted phases of these elements, in the same method. Most of those were relaxed by a learned potential and then loosely by DFT, which in a few left the potential's cell as it was.", "The energies of the metals with a U, and of O₂, F₂ and Cl₂, each have a shift that is fitted to measured formation enthalpies.", "The formation energy is relative to Ni's fitted energy, Ti's fitted energy and O₂'s fitted energy.", "The relaxed crystal is itself among the listed phases, one from the Materials Project.", "In our tests on oxides of divalent Mn or Ni, the gap in r²SCAN with a U was mostly too narrow, by up to 1.8 eV.", "r²SCAN+U can choose the wrong magnetic order, or give one to a crystal that really has none."], "caution": "Some of these results are doubtful; see the notes after them.", "values": {"formation_energy_eV_per_atom": -2.472, "energy_above_hull_meV_per_atom": 10, "band_gap_eV": 3.07, "gap_is_direct": false, "least_direct_gap_eV": 3.11, "density_g_per_cm3": 5.08, "volume_Å3_per_atom": 10.11, "magnetic_order": "antiferromagnetic", "kind_of_order_is_decided_in_this_method": true, "net_moment_μB_per_formula_unit": 0.0, "dimensions_of_bonding": 3, "is_polar": true, "nearest_neighbours_Å": {"Ti–O": 1.86, "Ni–O": 2.04}, "neighbours": {"Ni": "6 O (3 at 2.04 and 3 at 2.09 Å) [NiO₆ octahedron, angles 80 to 102°]", "Ti": "6 O (3 at 1.86 and 3 at 2.14 Å) [TiO₆ octahedron, uneven bonds, angles 78 to 101°]", "O": "2 Ti at 1.86 and 2.14 Å and 2 Ni at 2.04 and 2.09 Å"}, "shortest_distances_of_other_pairs_Å": {"Ni–Ti": 2.87, "Ni–Ni": 3.71, "Ti–Ti": 3.71}, "lowest_mixture_of_other_formulas": [{"formula": "Ni2TiO4", "space_group": "Fd-3m", "share_of_atoms": 0.7, "formation_energy_eV_per_atom": -2.122, "structure_is_from": "Alexandria"}, {"formula": "TiO2", "space_group": "I4_1/amd", "share_of_atoms": 0.3, "formation_energy_eV_per_atom": -3.301, "structure_is_from": "the Materials Project"}], "energy_above_that_mixture_meV_per_atom": 4}, "measured": ["Measured on NiTiO3 (hexagonal, R-3): density 5 g/cm³ (298 K).", "Measured on NiTiO3 (R-3): density 5.08 g/cm³.", "Measured on NiTiO3 (R-3): formation enthalpy -1202.4 kJ/mol (298 K).", "Measured on NiTiO3 (trigonal): formation enthalpy -1202.1 kJ/mol (298 K).", "Measured on NiTiO3 (R-3): formation enthalpy -1202 kJ/mol (298 K, Kubaschewski's thermochemical tables).", "Measured on TiNiO3 (R-3): saturation moment per atom 0.446 μB (in a saturating field, 1.5 K, pulsed-field magnetisation).", "Measured on TiNiO3 (R-3): volume 10.11 Å³/atom (diffraction).", "Measured on TiNiO3 (R-3): volume 10.08 Å³/atom (diffraction)."], "structure": {"cell": {"a": 5.035, "c": 13.815}, "sites": [["Ni", "6a", 0, 0, 0], ["Ti", "6a", 0, 0, 0.2076], ["O", "18b", 0.0374, 0.3465, 0.2683]], "relaxed_in": "r²SCAN+U (U = 2.4 eV on Ni and 1.4 eV on Ti)", "before_relaxation": {"source": "a calculated one from the Alexandria database", "space_group": "R3c", "cell": {"a": 5.074, "c": 13.95}, "sites": [["Ni", "6a", 0, 0, 0], ["Ti", "6a", 0, 0, 0.2087], ["O", "18b", 0.0372, 0.3454, 0.2681]]}}, "notes_on_the_results": {"notes": ["Through its 6 O, Ni shares a face with 1 Ti, edges with 3 Ti, and corners with 6 Ni (Ni–O–Ni 127°) and 3 Ti. Through its 6 O, Ti shares a face with 1 Ni, edges with 3 Ni, and corners with 3 Ni and 6 Ti (Ti–O–Ti 136°).", "The crystal lies 10 meV per atom above another structure of this formula, a measured one (COD 9007389) in space group R-3. That structure has a formation energy of −2.482 eV per atom and 10.1 Å³ per atom, and is listed with 10 atoms in its primitive cell. On its own mesh of k-points, that structure's gap is 3.0 eV in r²SCAN+U (a full calculation may find another magnetic order, and a gap that differs by about 1 eV).", "The TiO₂ in the mixture lies 8 meV per atom below its usual form, which is in space group P4_2/mnm (COD 9001681).", "Occupations of the d shells' natural orbitals, out of 1 for each spin, with U = 2.4 eV on Ni and 1.4 eV on Ti: Ni, majority 1.00 × 2, 0.99 × 3 and minority 0.99 × 3, 0.15 × 2; Ti, majority 0.29 × 2, 0.18 × 2, 0.17 and minority 0.29 × 2, 0.17, 0.16 × 2.", "The band gap is indirect, from a point near k = (0.23, 0.27, 0.23) to a point near k = (0.35, 0.35, 0). At their nearest, the two edges' k-points lie 0.27 Å⁻¹ apart. The least direct gap lies at a point near k = (0.37, 0.29, 0.21). Here k is in the reciprocal axes of the conventional cell."]}, "run_times": {"relaxation_and_ground_state": ["r²SCAN+U single point, 10 runs: from 5 s (10 atoms, 108 k-points, light settings) to 28 s (20 atoms, 54 k-points, spin-polarised, light settings) on 4 vCPUs (AMD EPYC), summing to 2.1 min.", "r²SCAN+U single point, 2 runs (spin-polarised): 10 s (10 atoms, 432 k-points) and 15 s (20 atoms, 64 k-points, light settings) on 16 vCPUs (AMD EPYC).", "r²SCAN+U relaxation (10 atoms, 108 k-points, spin-polarised, 6 steps): 14 s on 4 vCPUs (AMD EPYC).", "r²SCAN+U single point with band energies, 3 runs (10 atoms, 432 k-points, spin-polarised): from 8 s (bands at 75 k-points) to 11 s (bands at 45 k-points) on 16 vCPUs (AMD EPYC), summing to 29 s.", "Together these used 24 vCPU-minutes."]}}